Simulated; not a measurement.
{"formula": "HfTaNi4", "space_group": "Imma", "property": "orbital make-up of the electronic states", "method": {"name": "r²SCAN, with Löwdin's projections of the states", "program": "our DFT code", "known_error": "In our tests on 61 crystals, our DFT code and VASP agreed within 0.05 eV on a centre and 1 point on a share nine times in ten, but another choice of orbitals often changes a share by 10 to 60% of itself, and typically moves a centre by 0.1 eV, or by 0.3 for an early metal's d and 0.7 for a metal's p."}, "notes": ["Our DFT code projects the states on free atoms' orbitals, made orthogonal by Löwdin's method, and our own script averages over energy, so counts and shares are approximate.", "A shell's centre is the mean energy of the middle 80% of its filled states, over all its element's atoms, and its marks are the means around their 10% and 90% points. Its count includes its share of the bonds, so a formally empty shell has one too.", "Energies are from the Fermi level, and states are counted down to −12 eV, or −17 for Hf 5d and Ta 5d. A shell may have gaps between its marks, so its centre is a mean and needn't be a level. Weight in a distant band can pull a mark far out, and the centre too.", "Densities of states are of both spins, and are converged to about 5%, except beside narrow peaks and in dips. Those at the Fermi level are averaged over about 0.1 eV, so beside a steep edge they take in its tail.", "The rest of the states lies in shells that aren't named, such as most elements' outer s, or in no orbital, as between the atoms. Most metals' empty p shells aren't projected on, so their neighbours' counts and shares take in part of that weight.", "These states are calculated without spin–orbit coupling, which would split Hf 5d and Ta 5d."], "values": {"filled_shells": {"Hf 5d": {"electrons_per_atom": 3.2, "centre_eV": -2.64, "lower_mark_eV": -4.7, "upper_mark_eV": -0.6}, "Ta 5d": {"electrons_per_atom": 4.1, "centre_eV": -2.9, "lower_mark_eV": -4.7, "upper_mark_eV": -0.6}, "Ni 3d": {"electrons_per_atom": 8.8, "centre_eV": -1.86, "lower_mark_eV": -3.4, "upper_mark_eV": -0.7}}, "states_at_the_fermi_level_per_eV_per_atom": 0.41, "mean_states_per_eV_per_atom_in_ranges_from_the_fermi_level": {"−1.5 to 0 eV": 1.8, "−0.3 to 0 eV": 0.63, "0 to 0.3 eV": 0.33, "0 to 1.5 eV": 0.39}, "shares_at_the_fermi_level_percent": {"Ni 3d": 45, "Ta 5d": 16, "Hf 5d": 14, "the rest": 26}, "states_at_the_fermi_level_per_eV_per_atom_of_its_element": {"Hf 5d": 0.34, "Ta 5d": 0.38, "Ni 3d": 0.28}}, "structure": {"cell": {"a": 4.489, "b": 7.938, "c": 9.02}, "sites": [["Hf", "4e", 0, 0.25, 0.1246], ["Ta", "4e", 0, 0.25, 0.6242], ["Ni", "8h", 0, 0.0817, 0.3818], ["Ni", "8h", 0, 0.0864, 0.8658]], "relaxed_in": "r²SCAN", "starting_structure": "a calculated one from the Alexandria database"}, "ground_state": {"method": "r²SCAN", "program": "our DFT code", "energy_above_hull_meV_per_atom": 65, "magnetic_order": "none"}, "notes_on_the_results": {"notes": ["Within 1.5 eV of the Fermi level the density of states, per eV and atom and averaged over about 0.1 eV, is highest (3.26) at −0.90 eV. It stays above half of that from −1.33 to −0.53 eV. Within 1.5 eV of the Fermi level it is lowest (0.30) at +1.25 eV."]}, "run_times": {"this_property": ["Our DFT code, r²SCAN single point with density of states (12 atoms, 9×9×9 k-mesh, 16×16×16 k-mesh for the density of states): 68 s on 16 vCPUs (AMD EPYC)."]}}